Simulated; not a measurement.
{"formula": "Ca5V3O12Cl", "space_group": "P6_3/m", "property": "orbital make-up of the electronic states", "method": {"name": "r²SCAN, with Löwdin's projections of the states", "program": "our DFT code", "known_error": "In our tests on 61 crystals, our DFT code and VASP agreed within 0.05 eV on a centre and 1 point on a share nine times in ten, but another choice of orbitals often changes a share by 10 to 60% of itself, and typically moves a centre by 0.1 eV, or by 0.3 for an early metal's d and 0.7 for a metal's p."}, "notes": ["Our DFT code projects the states on free atoms' orbitals, made orthogonal by Löwdin's method, and our own script averages over energy, so counts and shares are approximate.", "A shell's centre is the mean energy of the middle 80% of its filled states, over all its element's atoms, and its marks are the means around their 10% and 90% points. Its count includes its share of the bonds, so a formally empty shell has one too.", "What a shell has below the lowest energy that is counted, as in the 2s bands of N, O and F, is left out, so its count can be short.", "Energies are from the valence-band top, and states are counted down to −12 eV. A shell may have gaps between its marks, so its centre is a mean and needn't be a level. Weight in a distant band can pull a mark far out, and the centre too.", "The shares of the highest filled and the lowest empty state are means over any states that are degenerate with them. Those within 0.3 eV can differ, since a flatter band nearby can outweigh that state.", "The rest of the states lies in shells that aren't named, such as most elements' outer s, or in no orbital, as between the atoms. Most metals' empty p shells aren't projected on, so their neighbours' counts and shares take in part of that weight.", "The empty d shell of Ca is projected on for the shares, and not for the counts.", "The d shell of Ca is wide enough to take in part of the neighbours' states, so its weight in the filled states can be too high.", "The remaining notes are on the crystal's structure and ground state.", "In our tests on thirteen oxides of pentavalent V, the gap in r²SCAN was from 13% narrower than the measured one to 30% wider, and more often wider."], "values": {"filled_shells": {"V 3d": {"electrons_per_atom": 3.0, "centre_eV": -2.76, "lower_mark_eV": -3.3, "upper_mark_eV": -1.9}, "O 2p": {"electrons_per_atom": 5.0, "centre_eV": -1.65, "lower_mark_eV": -3.1, "upper_mark_eV": -0.3}, "Cl 3p": {"electrons_per_atom": 5.8, "centre_eV": -1.45, "lower_mark_eV": -2.7, "upper_mark_eV": -0.3}}, "shares_within_0.3_eV_of_the_valence_band_top_percent": {"O 2p": 87, "Cl 3p": 9, "Ca 3d": 2, "V 3d": 1, "the rest": 1}, "shares_within_0.3_eV_of_the_conduction_band_bottom_percent": {"V 3d": 69, "O 2p": 24, "Ca 3d": 4, "the rest": 3}, "shares_of_the_highest_filled_state_percent": {"O 2p": 84, "Cl 3p": 13, "Ca 3d": 1, "the rest": 1}, "shares_of_the_lowest_empty_state_percent": {"V 3d": 71, "O 2p": 19, "Ca 3d": 5, "the rest": 5}}, "structure": {"cell": {"a": 10.186, "c": 6.669}, "sites": [["Ca", "4f", "1/3", "2/3", 0.0043], ["Ca", "6h", 0.2689, 0.0354, 0.25], ["V", "6h", 0.416, 0.3847, 0.25], ["O", "6h", 0.1551, 0.6392, 0.25], ["O", "6h", 0.5314, 0.1432, 0.25], ["O", "12i", 0.0856, 0.3513, 0.5484], ["Cl", "2b", 0, 0, 0]], "relaxed_in": "r²SCAN", "starting_structure": "a calculated one from the Materials Project"}, "ground_state": {"method": "r²SCAN", "program": "our DFT code", "energy_above_hull_meV_per_atom": 0, "magnetic_order": "none"}, "run_times": {"this_property": ["Our DFT code, r²SCAN single point with density of states, 2 runs (42 atoms, 36 k-points, 441-point k-mesh for the density of states): 68 s each on 16 vCPUs (AMD EPYC).", "Of these, the runs added for the analysis of the shells (methods run: r²SCAN) used 18 vCPU-minutes.", "Of these, the runs added for the analysis of the band edges (methods run: r²SCAN) used 18 vCPU-minutes.", "A calculation may also rest on runs that weren't added for it."]}}